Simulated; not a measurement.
{"formula": "SrMg9Al2", "space_group": "I4_1/amd", "property": "surface energy and work function", "of": {"face": "(1 0 0)", "termination": "half a plane of SrMgAl, with 2 Mg at 1.50 Å beneath it as cut"}, "method": {"name": "r²SCAN on a slab", "program": "dft", "known_error": "In our r²SCAN tests, work functions were 0.2 eV too low on average and up to 0.7 (37 faces of 16 crystals), and five elements' mean surface energies within 21% of measurement; compounds' are untested."}, "notes": ["The surface stress is rough: in our test on one face of a metal, it went from 0.8 to 1.9 N/m with the mesh and the thickness.", "The cut leaves half of one plane on each side, and a face that ends in a whole plane can have very different values.", "The slab is bare and stoichiometric. A learned potential (PET-OMat) chose its cut and starting positions, from which r²SCAN relaxed it. A reconstruction may have been missed, and no other thickness was tried."], "structure": {"origin_choice": 2, "cell": {"a": 12.123, "c": 7.771}, "sites": [["Sr", "4a", 0, 0.75, 0.125], ["Mg", "4b", 0, 0.25, 0.375], ["Mg", "32i", 0.1233, 0.049, 0.1848], ["Al", "8d", 0, 0, 0.5]], "relaxed_in": "r²SCAN", "starting_structure": "a calculated one from the Alexandria database", "slab": {"atoms": 48, "thickness_A": 12.1, "surface_cell": {"a": 7.77, "b": 12.12, "gamma": 90.0}}}, "values": {"surface_energy_J_per_m2": 0.78, "work_function_eV": 3.48, "tensile_surface_stress_averaged_over_directions_N_per_m": 0.5, "outer_atoms_move_out_from_slab_middle_A": {"Sr": -0.28, "Mg": -0.18, "Al": -0.07}}, "ground_state": {"method": "r²SCAN", "program": "dft", "energy_above_hull_meV_per_atom": 18, "magnetic_order": "none"}, "notes_on_the_results": {"notes": ["The cut breaks 17.0 Sr–Mg (3.74 to 3.95 Å), 12.7 Mg–Al (2.93 to 3.18 Å) and 12.7 Mg–Mg (2.99 to 3.22 Å) bonds per nm², for the two new faces together.", "Another cut of this face gives 0.74 J/m², as the mean of its two sides."]}, "run_times": {"this_property": ["The learned potential PET-OMat, first guess at the structure, which DFT may not use (24 atoms): 11 s on 4 vCPUs (AMD EPYC).", "The learned potential PET-OMat, screening and relaxations of candidate slabs, 3 runs (at most 112 atoms): from 2.1 min (1 face) to 7.7 min (13 faces) on 16 vCPUs (AMD EPYC), summing to 12 min.", "r²SCAN relaxation in a fixed cell, 7 runs (cell with vacuum): from 58 s (48 atoms, 16 k-points, 4 steps) to 5.2 min (96 atoms, 15 k-points, 5 steps) on 16 vCPUs (Intel Xeon), summing to 17 min.", "r²SCAN single point, 12 runs: from 48 s (24 atoms, 385 k-points) to 5.4 min (96 atoms, 28 k-points, cell with vacuum) on 16 vCPUs, summing to 29 min.", "Together these used 15 vCPU-hours.", "These runs were for 7 cuts of its faces together."]}}